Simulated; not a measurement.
{"step": "Mo(CH3NCH2)* → Mo* + CH3NCH2*", "face": "Mo₅Si₃(110)", "about": "Part of a network of reactions for the thermal atomic layer deposition of Mo5Si3 on itself. The slab was cut from the crystal at rev-vdW-DF2's lattice (a = 9.661, c = 4.905 Å), and is 6.8 Å thick, with its lowest 39% of atoms held and Si outermost. In rev-vdW-DF2 it had the lowest surface energy of 18 endings of 3 low-index faces that aren't polar, each in its smallest cell, at chemical potentials midway between those of the film's equilibria with its two neighbouring solids. In rev-vdW-DF2's tests of this slab with Cl, CO and an adatom, a finer k-mesh than the energies' moved an energy of adsorption by up to 0.01 eV (0.7%), a wider cell (where the site was the same) by 0.010 eV (0.5%), and more held layers by 0.11 eV (5.8%), where the percentages are of those energies' mean size.", "method": "Plane-wave PAW DFT in our DFT code. rev-vdW-DF2 made the structures and vibrations, from starts that learned potentials proposed, and r²SCAN+rVV10, optB88-vdW and RPBE are single points on those structures. optB88-vdW is close kin to rev-vdW-DF2, so their agreement shows little, and RPBE has no dispersion, so it binds large fragments too weakly. A star marks what is adsorbed. Each fragment is alone in its cell on a clean face, where a film that grows is crowded and rough. Energies are electronic, with no zero-point energy unless they say so. The slab is Mo30Si24, with its lowest 21 atoms held, in a cell of 1.01 nm² by 25 Å, with a dipole correction. Its k-mesh is 2×2 shifted for structures and 3×3 for energies, which are extrapolated from a Gaussian smearing of 0.2 eV. Each energy had a search for lower electronic states. rev-vdW-DF2's also tested for a magnet, and the other methods have spin only where it found one. Wavenumbers are with the slab held still, so by the reduced mass the stretch of a bond to one of its atoms is too low, by up to about half where that atom is much the lighter. Reactants and products are each at their lowest found, and apart, from runs that aren't among those timed here. Atoms count as bonded within 1.22 times the sum of their covalent radii plus 0.1 Å, and hollows of different stacking aren't told apart.", "search": "The learned potential PET-MAD began 18 scans and 40 guesses with the bonds half made, and refined the lowest, which it also tried at 24 other places. Another learned potential climbed from 32 copies of the lowest tops. DFT tried 3 of the lowest paths, and a lower one may exist. Moves between sites and conformers are taken to be faster than the step. One calculator jumped between all these structures, which is the likely cause of any warning on its trajectory's energy.", "known_errors": ["Against 15 barriers of small molecules on Ru, Rh, Ir and NiAl, derived from measurements (three are those of functionals that match molecular beams, one of them RPBE), the mean absolute error was 0.41 eV (46% of the mean size) in rev-vdW-DF2, 0.50 (55%) in r²SCAN+rVV10, 0.35 (39%) in optB88-vdW and 0.16 (18%) in RPBE. On average rev-vdW-DF2 put the 7 from the gas 0.56 eV (77%) too low, the 5 splittings on the surface 0.29 eV (31%) too low and the 3 recombinations 0.28 eV (22%) too high. In rev-vdW-DF2, 29 differences between them of over 0.2 eV (0.87 on average) were 58% off, and 86% had the right sign. So rev-vdW-DF2 missed our pass mark (0.2 eV and 25%, with differences under 50% off and 85% right in sign). RPBE met it. Trends between faces are barely tested. No measured case had a halogen, a precursor or a large ligand, or was on Mo or a silicide.", "In all 26 whole reactions that were checked against tabulated enthalpies (of metal halides, carbonyls and RuO₄), all four methods put the way from the gaseous precursor to the film too far uphill, by a mean 1.6 to 1.9 eV a molecule (47% to 57% of the mean size). Their spread doesn't show this error, and how it's shared among the steps is unknown.", "A random 162 steps were searched again on PET-MAD alone, about three times as hard and from another seed. In rev-vdW-DF2 its top was over 0.1 eV lower (about 14% of a typical barrier) in 24, and that much higher in 11. Only 10 of the lower ones were converged saddles that lead to the products, and those were at most 0.5 eV lower.", "As a test of the program alone, VASP made r²SCAN+rVV10 single points on the same structures for 1099 steps of smaller fragments without spin. Its barriers differed from our DFT code's by a mean 0.004 eV (0.6% of their mean size), and by at most 0.03."], "outcome": "The top is a saddle that was converged on DFT's forces, with a negative curvature along its mode. DFT relaxations from its two sides gave the structures before and after it. Those could stop at 0.05 eV/Å, so either may be a shelf and no true minimum.", "top_above_the_reactants_eV": {"rev-vdW-DF2": 1.53, "r²SCAN+rVV10": 1.6, "optB88-vdW": 1.54, "RPBE": 1.52, "range": "0.08 eV, 5% of their mean size (0.07 eV without RPBE)"}, "reaction_energy_eV": {"rev-vdW-DF2": 0.02, "r²SCAN+rVV10": -0.03, "optB88-vdW": 0.01, "RPBE": 0.03, "range": "0.06 eV, of values near zero (0.05 eV without RPBE)", "signs": "too near zero to tell"}, "rates": {"about": "By transition-state theory, at kT/h over the highest in free energy of the top and the two sides, with no tunnelling, diffusion or count of equivalent paths. Where two fragments meet, a constant is per site, and is to be multiplied by both coverages. The adsorbate's atoms vibrate harmonically on a rigid slab, with imaginary modes and those under 50 cm⁻¹ raised to that, which understates the entropy of what is loosely bound.", "°C": [200, 300, 400], "forward": {"rev-vdW-DF2_zero_point_change_to_the_top_eV": -0.04, "rev-vdW-DF2_prefactor_over_the_top_at_300_°C_per_s": "8.0e+12", "log10_rate_constant_per_s": {"rev-vdW-DF2": [-2.9, -0.1, 1.8], "r²SCAN+rVV10": [-3.7, -0.8, 1.3], "optB88-vdW": [-3.0, -0.2, 1.8], "RPBE": [-2.9, -0.1, 1.9], "range": [0.8, 0.7, 0.6], "range_without_RPBE": [0.8, 0.7, 0.5]}}, "backward": {"rev-vdW-DF2_zero_point_change_to_the_top_eV": -0.07, "rev-vdW-DF2_prefactor_over_the_top_at_300_°C_per_s": "1.5e+13", "log10_rate_constant_per_s": {"rev-vdW-DF2": [-2.2, 0.5, 2.4], "r²SCAN+rVV10": [-3.5, -0.5, 1.5], "optB88-vdW": [-2.4, 0.3, 2.3], "RPBE": [-2.0, 0.7, 2.6], "range": [1.5, 1.2, 1.1], "range_without_RPBE": [1.3, 1.0, 0.9]}}}, "in_rev-vdW-DF2": {"apart": {"Mo(CH3NCH2)*": "Mo to 3 Mo and 3 Si; C to 1 Mo; N to 1 Mo", "Mo*": "Mo to 3 Mo and 3 Si", "CH3NCH2*": "C to 1 Si; N to 2 Mo"}, "along_the_path": {"before": {"eV_against_the_top_on_the_structures_mesh": -1.47, "parting_Mo1–N5_Å": 2.12, "bonded": "Mo to 3 Mo and 3 Si; C to 1 Si; N to 1 Mo"}, "top": {"eV_against_the_top_on_the_structures_mesh": 0.0, "parting_Mo1–N5_Å": 3.74, "bonded": "Mo to 3 Mo and 3 Si; C to 1 Si; N to 1 Mo"}, "after": {"eV_against_the_top_on_the_structures_mesh": -0.13, "parting_Mo1–N5_Å": 4.06, "bonded": "Mo to 3 Mo and 3 Si; C to 1 Si; N to 1 Mo and 1 Si"}}, "at_the_top": {"bonds_to_the_slab_Å": {"Mo1–Si(s)": [2.37, 2.4, 2.49], "Mo1–Mo(s)": [2.68, 2.91, 3.17], "C2–Si(s)": [1.94], "N5–Mo(s)": [2.14]}, "own_bonds_Å": {"C2–H3": 1.11, "C2–H4": 1.11, "C2–N5": 1.46, "N5–C6": 1.45, "C6–H7": 1.11, "C6–H8": 1.11, "C6–H9": 1.11}, "bader_charge_e": -1.01, "bader_charges_e": {"Mo1": 0.03, "C2": -0.3, "H3": 0.01, "H4": 0.01, "N5": -1.07, "C6": 0.33, "H7": -0.02, "H8": 0.01, "H9": -0.01}, "work_function_eV": {"clean": 4.92, "with_it": 4.1}, "d_band_centre_of_the_bonded_atoms_when_clean_eV": -0.35, "largest_move_of_a_slab_atom_Å": 0.19, "wavenumbers_cm-1": "51i 94 137 181 189 191 201 259 278 394 610 670 894 1047 1078 1108 1121 1181 1360 1369 1391 1424 2804 2829 2869 2873 2914", "structure_Å": "Mo1 0.00 0.00 0.69; C2 -2.50 3.26 1.51; H3 -1.76 2.95 2.28; H4 -3.25 3.90 2.01; N5 -3.11 2.08 0.90; C6 -3.54 1.12 1.90; H7 -2.68 0.68 2.44; H8 -4.22 1.58 2.64; H9 -4.09 0.28 1.43; Mo(s) 0.43 0.88 -2.05; Si(s) -1.34 -0.94 -1.02; Mo(s) 1.44 -1.58 -0.92; Mo(s) -2.15 1.64 -0.96; Si(s) 2.16 0.85 0.06; Si(s) 0.30 2.40 0.09; Si(s) -1.60 4.17 0.06"}}, "run_times": ["a search for a fragment's poses with the learned potential PET-MAD (63 atoms): 557 s on 16 vCPUs (AMD EPYC).", "a search for a step's saddles with the learned potential PET-MAD (63 atoms): 1,711 s on 16 vCPUs (AMD EPYC).", "rev-vdW-DF2 search for a saddle and its ends in our DFT code, with the learned potential PET-MAD choosing the steps, 2 runs (63 atoms): 1,094 to 3,897 s each on 16 vCPUs (Intel Xeon).", "rev-vdW-DF2 relaxation of a slab in our DFT code (54 atoms): 20 s on 16 vCPUs (AMD EPYC).", "rev-vdW-DF2 single point on a slab in our DFT code, with a search for lower electronic states, 3 runs (54 to 63 atoms): 17 to 302 s each on 16 vCPUs (AMD EPYC, Intel Xeon).", "r²SCAN+rVV10 single point on a slab in our DFT code, with a search for lower electronic states, 2 runs (54 to 63 atoms): 51 to 137 s each on 16 vCPUs (AMD EPYC).", "optB88-vdW single point on a slab in our DFT code, with a search for lower electronic states, 2 runs (54 to 63 atoms): 41 to 75 s each on 16 vCPUs (AMD EPYC, Intel Xeon).", "RPBE single point on a slab in our DFT code, with a search for lower electronic states, 2 runs (54 to 63 atoms): 41 to 76 s each on 16 vCPUs (Intel Xeon).", "searches for saddles and their ends with a learned potential, and not DFT (63 atoms): 28 s on one shared H100.", "rev-vdW-DF2 force constants of an adsorbate by finite differences in our DFT code, 2 runs (63 atoms): 440 to 513 s each on 16 vCPUs (AMD EPYC, Intel Xeon)."]}